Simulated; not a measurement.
{"material": "amorphous In₂O₃", "nominal_atomic_percent": {"In": 40.0, "O": 60.0}, "how_its_cells_were_made": "The learned potential PET-MAD-S 1.6 cooled 6 melts of about 100 atoms (starting temperature 3200 to 3800 K) at 70 to 630 K/ps, with its pressure corrected to DFT's, to 45% of their starting temperature, and then to 300 K in a few ps. VASP, in r²SCAN+rVV10 without spin, then relaxed each glass's atoms and volume at 0 K. Springs kept the hot anions from pairing. So fast a quench leaves more disorder than a real glass has, and the composition may really crystallise or unmix.", "cell": "Number 3 of 6. One cell's values scatter about the glass's.", "atoms_in_the_cell": {"In": 40, "O": 60}, "structure": {"method": "A learned potential's quench, last relaxed in r²SCAN+rVV10 by our DFT code.", "cubic_cell_side_angstrom": 11.012, "positions_angstrom": {"In": [[3.25, 5.38, 9.02], [2.8, 10.68, 8.37], [2.31, 10.51, 2.33], [5.48, 10.35, 10.75], [7.03, 9.45, 5.11], [5.25, 8.14, 7.53], [10.8, 1.69, 1.83], [10.48, 0.36, 7.48], [9.33, 6.56, 1.58], [4.64, 1.02, 4.12], [0.99, 4.66, 6.76], [1.47, 6.82, 3.41], [6.46, 0.82, 7.45], [3.89, 2.6, 6.82], [9.2, 4.55, 10.2], [8.13, 8.96, 8.84], [9.3, 3.34, 7.15], [2.42, 9.12, 5.53], [8.24, 1.27, 4.35], [6.45, 3.83, 4.91], [0.8, 1.15, 5.05], [1.08, 2.8, 9.47], [1.19, 4.93, 0.79], [4.75, 5.05, 1.6], [0.51, 7.21, 9.28], [3.11, 8.19, 0.14], [8.06, 9.76, 1.63], [7.1, 2.46, 1.52], [2.58, 3.44, 3.76], [6.26, 4.98, 8.02], [8.46, 0.97, 10.08], [8.82, 6.52, 6.82], [4.12, 5.93, 5.26], [9.88, 4.2, 3.9], [7.14, 6.75, 4.12], [10.12, 9.37, 4.13], [3.54, 1.98, 0.5], [6.26, 7.02, 10.56], [0.29, 10.49, 10.6], [4.61, 8.43, 2.92]], "O": [[3.32, 1.65, 2.55], [6.37, 0.47, 5.31], [4.34, 0.68, 7.33], [0.69, 8.23, 4.77], [10.74, 4.11, 8.66], [6.31, 2.27, 3.5], [6.01, 3.0, 7.13], [4.49, 6.0, 7.31], [0.52, 2.83, 3.58], [0.97, 0.81, 9.02], [3.65, 10.15, 4.03], [2.01, 5.16, 4.97], [1.47, 0.74, 0.82], [1.95, 8.38, 1.94], [0.18, 2.45, 6.59], [8.39, 5.43, 3.14], [0.04, 5.59, 2.54], [8.44, 3.11, 5.24], [5.59, 7.91, 5.38], [6.79, 0.07, 9.34], [0.48, 10.97, 3.32], [4.13, 9.79, 1.31], [5.18, 5.28, 9.85], [6.67, 8.51, 2.96], [8.63, 7.98, 5.2], [8.3, 4.82, 8.27], [3.82, 0.51, 10.09], [9.7, 10.34, 9.16], [3.37, 8.94, 7.33], [9.66, 0.2, 0.7], [2.22, 6.39, 10.57], [2.53, 3.63, 7.94], [2.75, 4.93, 2.27], [8.07, 2.87, 10.73], [8.32, 10.4, 3.6], [8.98, 2.42, 2.66], [5.23, 3.19, 0.96], [6.82, 0.4, 1.07], [7.07, 5.56, 5.96], [2.83, 1.77, 5.13], [9.76, 7.7, 8.24], [6.93, 7.17, 8.44], [8.65, 1.52, 7.94], [10.92, 3.26, 0.33], [9.82, 0.16, 5.51], [4.35, 3.79, 5.12], [4.76, 8.52, 9.76], [1.66, 6.29, 7.86], [5.52, 5.49, 3.56], [1.54, 9.05, 9.83], [4.77, 7.06, 1.18], [6.94, 9.64, 7.22], [7.39, 8.83, 10.85], [3.27, 7.49, 4.23], [1.36, 10.67, 6.59], [7.82, 5.82, 0.31], [2.59, 3.64, 10.65], [10.55, 6.11, 10.85], [9.67, 8.49, 2.16], [10.13, 5.1, 5.89]]}}, "density": {"method": "The volume that VASP's r²SCAN+rVV10 gave after the learned potential's quench.", "known_error": "It was 4% from the measured density (root mean square) in 45 oxide glasses and dense films.", "g_per_cm3": 6.9}, "thermal_conductivity": {"method": "Calculated by the harmonic theory of Allen and Feldman, in r²SCAN+rVV10 without spin, by our plane-wave PAW DFT code. That relaxed the cell's atoms again at its volume, to 0.003 eV/Å, and found its force constants by perturbation theory, at 500 eV and Γ. They were interpolated to 4×4×4 wavevectors, with the long-ranged forces of the Born charges. A mode's diffusivity sums its couplings to the others by the heat flux, and we gave that sum's delta function a Gaussian's standard deviation of 1 meV, which is four spacings of the lower half of the modes. The modes have Bose–Einstein statistics, and the structure is frozen at every temperature. Anharmonicity, the long free paths of sound waves, any electrons' heat and a film's interfaces are left out.", "known_error": "It usually reads low, and it failed its check on films. For about 55 bulk oxide glasses at room temperature, it gave a median 0.8 of the measured value, and 0.65 to 1.1 for eight in ten. About a quarter of those were measured as diffusivities, which we multiplied by our own heat capacities. For 19 oxide and nitride films the median was 0.8 too, but that range was 0.5 to 1.6, and it predicted the changes between one laboratory's films no better than assuming none. In–Zn and In–Ga–Zn oxides read 0.45 to 0.75, and no oxide of Hf or Zr could be checked. Other temperatures are nearly unchecked, and the cold values can be much lower still, as Si₃N₄'s was at 100 K.", "at_300_k_w_per_m_k": 0.797, "along_x_y_and_z_at_300_k_w_per_m_k": [0.817, 0.771, 0.804], "by_temperature_w_per_m_k": {"100 K": 0.444, "150 K": 0.586, "200 K": 0.685, "250 K": 0.752, "300 K": 0.797, "400 K": 0.852, "500 K": 0.88, "600 K": 0.897}}, "dielectric_response": {"method": "Perturbation theory in r²SCAN+rVV10 by our DFT code, on a shifted 2×2×2 mesh, with the ions' part from the harmonic modes at Γ. One soft mode can dominate that part in a cell.", "known_error": "These weren't themselves checked against measurements. In 356 oxide cells both constants were a median 2% above those of a method in VASP, whose static constant erred by about 25% against measured oxides. That one was 1.6 to 1.8 times too high for five of nine films with much La or Zr, and only 0.4 to 0.6 of the four highest measured constants, those of Nb₂O₅, SrTa₂O₆, LaLuO₃ and a bismuth borate.", "electronic_dielectric_constant": 4.54, "static_dielectric_constant": 14.4, "mean_born_charges_e": {"In": 3.26, "O": -2.17}}, "notes_on_the_results": {"remarks": ["3 of the 6 melts showed Bragg peaks at first, and ended amorphous only when cooled again, faster."]}, "run_times": ["r²SCAN+rVV10 relaxation, perturbation theory with a field and Allen–Feldman sums in our DFT code (100 atoms): 655 s on 16 vCPUs (AMD EPYC)."]}